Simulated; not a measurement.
{"formula": "CsMgCl3·6H2O", "space_group": "C2/c", "property": "orbital make-up of the electronic states", "method": {"name": "r²SCAN, with Löwdin's projections of the states", "program": "our DFT code", "known_error": "In our tests on 61 crystals, our DFT code and VASP agreed within 0.05 eV on a centre and 1 point on a share nine times in ten, but another choice of orbitals often changes a share by 10 to 60% of itself, and typically moves a centre by 0.1 eV, or by 0.3 for an early metal's d and 0.7 for a metal's p."}, "notes": ["Our DFT code projects the states on free atoms' orbitals, made orthogonal by Löwdin's method, and our own script averages over energy, so counts and shares are approximate.", "A shell's centre is the mean energy of the middle 80% of its filled states, over all its element's atoms, and its marks are the means around their 10% and 90% points. Its count includes its share of the bonds, so a formally empty shell has one too.", "What a shell has below the lowest energy that is counted, as in the 2s bands of N, O and F, is left out, so its count can be short.", "Energies are from the valence-band top, and states are counted down to −12 eV, or −17 for Cs 5p. A shell may have gaps between its marks, so its centre is a mean and needn't be a level. Weight in a distant band can pull a mark far out, and the centre too.", "The shares of the highest filled and the lowest empty state are means over any states that are degenerate with them. Those within 0.3 eV can differ, since a flatter band nearby can outweigh that state.", "The empty d shell of Cs isn't projected on, so the other atoms' shares take in part of that weight.", "These states are calculated without spin–orbit coupling, which would split Cs 5p.", "The remaining notes are on the crystal's structure and ground state.", "The gap in r²SCAN is typically 20 to 30% too narrow, by our tests."], "caution": "Some of these results are doubtful; see the notes after them.", "structure": {"cell": {"a": 9.462, "b": 9.666, "c": 13.523, "beta": 90.35}, "sites": [["Cs", "4e", 0, 0.4818, 0.25], ["Mg", "4a", 0, 0, 0], ["O", "8f", 0.0842, 0.1887, 0.9623], ["O", "8f", 0.0971, 0.0107, 0.137], ["O", "8f", 0.1805, 0.093, 0.4441], ["H", "8f", 0.0519, 0.2814, 0.9793], ["H", "8f", 0.1244, 0.0708, 0.6748], ["H", "8f", 0.1404, 0.1997, 0.9027], ["H", "8f", 0.146, 0.0891, 0.1669], ["H", "8f", 0.1962, 0.1426, 0.3825], ["H", "8f", 0.2262, 0.4295, 0.5298], ["Cl", "4b", 0, 0.5, 0], ["Cl", "8f", 0.2331, 0.2487, 0.7547]], "relaxed_in": "r²SCAN", "starting_structure": "a measured one from the Crystallography Open Database"}, "values": {"filled_shells": {"Cs 5p": {"electrons_per_atom": 6.0, "centre_eV": -5.55, "lower_mark_eV": -5.7, "upper_mark_eV": -5.1}, "O 2p": {"electrons_per_atom": 5.1, "centre_eV": -3.72, "lower_mark_eV": -7.1, "upper_mark_eV": -1.0}, "H 1s": {"electrons_per_atom": 0.4, "centre_eV": -6.52, "lower_mark_eV": -7.2, "upper_mark_eV": -3.0}, "Cl 3p": {"electrons_per_atom": 5.7, "centre_eV": -0.44, "lower_mark_eV": -1.1, "upper_mark_eV": -0.2}}, "shares_within_0.3_eV_of_the_valence_band_top_percent": {"Cl 3p": 93, "O 2p": 2, "the rest": 5}, "shares_within_0.3_eV_of_the_conduction_band_bottom_percent": {"H 1s": 27, "O 2p": 2, "Cl 3p": 1, "the rest": 70}, "shares_of_the_highest_filled_state_percent": {"Cl 3p": 93, "O 2p": 1, "the rest": 5}, "shares_of_the_lowest_empty_state_percent": {"H 1s": 26, "O 2p": 1, "the rest": 73}}, "ground_state": {"method": "r²SCAN", "program": "our DFT code", "energy_above_hull_meV_per_atom": 0, "magnetic_order": "none"}, "notes_on_the_results": {"notes": ["The highest energy at which Cs 5p holds most of the states is −5.39 eV, with no empty range between that and the next filled states.", "The rest of the states lies in shells that aren't named, such as most elements' outer s, or in no orbital, as between the atoms. At the conduction-band bottom it is so large that the named shells are a poor description. Most metals' empty p shells aren't projected on, so their neighbours' counts and shares take in part of that weight.", "The remaining notes are on the crystal's structure and ground state.", "The crystal's relaxation began in space group P1 with 46 atoms in the primitive cell, and ended within 0.03 Å of the higher symmetry of space group C2/c."]}, "run_times": {"this_property": ["Our DFT code, r²SCAN single point with density of states (46 atoms, 48 k-points, 256-point k-mesh for the density of states): 2.2 min on 16 vCPUs (AMD EPYC)."]}}